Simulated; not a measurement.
{"formula": "CaNiCuP2", "space_group": "I-4m2", "property": "orbital make-up of the electronic states", "method": {"name": "r²SCAN, with Löwdin's projections of the states", "program": "our DFT code", "known_error": "In our tests on 61 crystals, our DFT code and VASP agreed within 0.05 eV on a centre and 1 point on a share nine times in ten, but another choice of orbitals often changes a share by 10 to 60% of itself, and typically moves a centre by 0.1 eV, or by 0.3 for an early metal's d and 0.7 for a metal's p."}, "notes": ["Our DFT code projects the states on free atoms' orbitals, made orthogonal by Löwdin's method, and our own script averages over energy, so counts and shares are approximate.", "A shell's centre is the mean energy of the middle 80% of its filled states, over all its element's atoms, and its marks are the means around their 10% and 90% points. Its count includes its share of the bonds, so a formally empty shell has one too.", "Energies are from the Fermi level, and states are counted down to −12 eV, or −17 for P 3p. A shell may have gaps between its marks, so its centre is a mean and needn't be a level. Weight in a distant band can pull a mark far out, and the centre too.", "Densities of states are of both spins, and are converged to about 5%, except beside narrow peaks and in dips. Those at the Fermi level are averaged over about 0.1 eV, so beside a steep edge they take in its tail.", "The rest of the states lies in shells that aren't named, such as most elements' outer s, or in no orbital, as between the atoms. Most metals' empty p shells aren't projected on, so their neighbours' counts and shares take in part of that weight.", "The empty d shell of Ca is projected on for the shares, and not for the counts.", "The d shell of Ca is wide enough to take in part of the neighbours' states, so its weight at the Fermi level can be too high."], "structure": {"cell": {"a": 3.927, "c": 9.487}, "sites": [["Ca", "2a", 0, 0, 0], ["Ni", "2c", 0, 0.5, 0.25], ["Cu", "2d", 0, 0.5, 0.75], ["P", "4e", 0, 0, 0.3798]], "relaxed_in": "r²SCAN", "starting_structure": "a calculated one from the Alexandria database"}, "values": {"filled_shells": {"Ni 3d": {"electrons_per_atom": 9.0, "centre_eV": -2.11, "lower_mark_eV": -4.0, "upper_mark_eV": -0.8}, "Cu 3d": {"electrons_per_atom": 9.7, "centre_eV": -3.97, "lower_mark_eV": -5.4, "upper_mark_eV": -2.5}, "P 3p": {"electrons_per_atom": 4.1, "centre_eV": -4.73, "lower_mark_eV": -7.6, "upper_mark_eV": -1.2}}, "states_at_the_fermi_level_per_eV_per_atom": 0.25, "mean_states_per_eV_per_atom_in_ranges_from_the_fermi_level": {"−1.5 to 0 eV": 0.65, "−0.3 to 0 eV": 0.3, "0 to 0.3 eV": 0.22, "0 to 1.5 eV": 0.26}, "shares_at_the_fermi_level_percent": {"P 3p": 36, "Ni 3d": 35, "Ca 3d": 11, "Cu 3d": 8, "the rest": 10}, "states_at_the_fermi_level_per_eV_per_atom_of_its_element": {"Ca 3d": 0.13, "Ni 3d": 0.44, "Cu 3d": 0.093, "P 3p": 0.23}}, "ground_state": {"method": "r²SCAN", "program": "our DFT code", "energy_above_hull_meV_per_atom": 8, "magnetic_order": "none"}, "notes_on_the_results": {"notes": ["Within 1.5 eV of the Fermi level the density of states, per eV and atom and averaged over about 0.1 eV, is highest (1.12) at −1.40 eV. It stays above half of that from −1.93 to −0.73 eV, which reaches beyond those 1.5 eV. Within 1.5 eV of the Fermi level it is lowest (0.16) at +0.75 eV."]}, "run_times": {"this_property": ["Our DFT code, r²SCAN single point with density of states, 2 runs (5 atoms, 10×10×10 k-mesh, 18×18×18 k-mesh for the density of states): 47 to 51 s each on 4 vCPUs (AMD EPYC).", "Of these, the runs added for the analysis of the shells (methods run: r²SCAN) used 3.1 vCPU-minutes.", "Of these, the runs added for the analysis of the Fermi level (methods run: r²SCAN) used 3.4 vCPU-minutes.", "A calculation may also rest on runs that weren't added for it."]}}